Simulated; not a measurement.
{"formula": "AuSbSe", "space_group": "Pmn2_1", "property": "Mössbauer parameters", "of": {"nucleus": "197Au"}, "method": {"name": "r²SCAN+rVV10", "program": "dft", "known_error": "Those of linear gold(I) were 11 to 38% too small, and those of square-planar gold(III) up to 1.9 mm/s off, most of all where the measured one is near zero."}, "notes": ["Spin–orbit coupling is left out, which can move the gradients at and beside Au and Sb. In our tests it moved some heavy elements' by next to nothing, and Bi's in Bi₂Se₃ by over half."], "caution": "The crystal's structure or ground state is in some doubt; see the notes after the results.", "values": {"sites": {"Au": {"isomer_shift_mm_per_s": null, "quadrupole_splitting_mm_per_s": 1.74, "Vzz_1e21_V_per_m2": 16.4, "asymmetry": 0.07, "Vzz_axis": "at 86° to its shortest bond (to Se)"}}}, "structure": {"cell": {"a": 3.953, "b": 5.018, "c": 7.748}, "sites": [["Au", "2a", 0, 0.2385, 0], ["Sb", "2a", 0, 0.0562, 0.3669], ["Se", "2a", 0, 0.4461, 0.5883]], "relaxed_in": "r²SCAN+rVV10", "starting_structure": "a calculated one from the Alexandria database"}, "ground_state": {"method": "r²SCAN+rVV10", "program": "dft", "energy_above_hull_meV_per_atom": 57, "magnetic_order": "none"}, "notes_on_the_results": {"notes": ["The parameters are for atoms at rest. Velocities are for the γ ray of 77.3 keV. The splitting has the sign of eQVzz, for the ground level's tabulated quadrupole moment Q of +547 mb (Stone, IAEA, INDC(NDS)-0833, 2021).", "At Au the isomer shift comes out as +2.21 mm/s.", "By Löwdin's projections in the DFT code, Au's d orbitals hold 9.58 electrons, and dxy + dx²−y² − (dxz + dyz)/2 − dz² is −0.18, with z along the axis of Vzz. These counts move charge from anions to cations, so they compare only between sites with like neighbours, and to about 0.03 electron. A positive imbalance makes Vzz more positive, but uneven p orbitals, which aren't counted, often outweigh it.", "The isomer shift is against a source in Pt, from the density at the nucleus by a straight line that is fitted to the measured shifts of 12 sites. It misses those by nearly a fifth of their range, so the shift isn't given as a value.", "The remaining notes are on the crystal's structure and ground state.", "Another structure of this formula, one built by analogy with a form of AuSbTe, in space group C2/c, lies 56 meV per atom below the crystal."]}, "run_times": {"this_property": ["r²SCAN+rVV10 single point with electric field gradients (6 atoms, 2,520 k-points): 92 s on 4 vCPUs (Intel Xeon).", "r²SCAN+rVV10 single point with electric field gradients on a coarser k-mesh as a check (6 atoms, 1,188 k-points): 1.9 min on 4 vCPUs (Intel Xeon).", "r²SCAN+rVV10 single point (6 atoms, 600 k-points): 45 s on 4 vCPUs (AMD EPYC).", "Together these used 17 vCPU-minutes."]}}